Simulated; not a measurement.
{"material": "amorphous Si₀.₇Zn₀.₃O₁.₇ on monolayer WS₂", "family": "amorphous insulators on monolayer channels", "design": {"channel": "WS2", "host": "Si", "guest": "Zn", "share": 0.3, "nitrogen": 0}, "what": "one periodic stack of amorphous Si₀.₇Zn₀.₃O₁.₇ and monolayer WS₂, with two interfaces", "formula": "W12Zn15H8O89S24Si35", "method": "A stack is periodic, with one perfect trigonal prismatic sheet of 12 formula units between the two faces of a film of the insulator. The film was melted and quenched alone by the learned potential PET-MAD, with every mass set to 25 u, and four hydrogens on each face, which extra anions balance (two H₂O in an oxide). Restraints kept it within 21 Å, the anions apart, and each hydrogen on an anion near its face. That potential, with D3's dispersion, laid the sheet on the film and set the stack's height. Then r²SCAN+rVV10 relaxed its atoms for up to about eight steps at Γ, and r²SCAN at one other k-point lined up the sheet and the film's middle by the potentials at their atoms. The insulator's edges are medians over 6 cells of the glass alone, which PET-MAD quenched and r²SCAN relaxed. They are from PBE0 with 1/ε∞ of exact exchange, in one snapshot of PET-MAD's zero-point and 300 K vibrations. The sheet is cut from the 2H crystal, as r²SCAN+rVV10 relaxes that. Its edges are the free sheet's in HSE06, each moved as spin–orbit coupling moves r²SCAN's. The code is our DFT code, but for the crystal, the spin–orbit shifts and the glass's ε∞, which are VASP's.", "check_against_measurements": {"summary": "This method failed its check, against 20 barriers for holes by photoemission on MoS₂ and WS₂ of one or more layers. A change of insulator was 1.31 eV off (root mean square), where 0.5 was allowed and predicting no change gives 1.28. The values were 1.0 eV off, and the worst, one each of TiO₂ and ZnO, 2.5 eV. Three changes of channel on silica were 0.95 eV off, against 0.57. Six conduction edges by internal photoemission were from 0.4 eV too low to 1.4 eV too high. These figures are from before hydrogen was tethered to the anions in the melt. The channel's gap, which the barrier for electrons subtracts, is unchecked, as are the density, the permittivity and the bonds.", "properties": {}}, "caveats": ["The barriers rest on the dipoles of the film's faces, which the potential and the assumed amount of hydrogen set, and the standard errors leave that out. The potential feels no long-range field, and nothing keeps a film unpolarised. So a stack's barriers are for the film's middle, between faces whose own can differ by 2 eV. An insulator that is grown on a sheet may meet it quite differently, and its screening of the sheet's gap isn't included.", "A stack has a gap if r²SCAN gives it over 0.3 eV at its one k-point. The others are averaged in, and the mean is unsound if they are the majority.", "By our own rule, a cell is partly crystallised if its cations' strongest Bragg peak is over half a perfect crystal's. Glassy ones have 0.15 to 0.4 of it, and some lie between.", "The hybrid's gaps of these glasses can miss those of real films by about 2 eV either way. Silica's is 9.9 eV against a measured 8.9 (Afanas'ev and Stesmans, 2000).", "The quick quench leaves defects in some films, such as molecules of water, or silicon with under four anions."], "against_photoemission": "This very pair wasn't compared. In the check's SiO₂ on monolayer WS₂, the barrier for holes is 0.97 eV above one group's measured value. In the check's SiO₂ on multilayer WS₂, the insulator's conduction edge over the channel's valence edge is 0.59 eV above one group's measured value, and the barrier for holes is 0.85 eV above one group's measured value. This design may miss by another amount.", "this_stack": {"electron_barrier_ev": 1.377, "hole_barrier_ev": 4.133, "r2scan_gap_at_one_k_point_ev": 2.311}, "mean_of_all_stacks": {"electron_barrier_ev": 1.746, "hole_barrier_ev": 3.765, "percent_with_a_gap": 100.0}, "partly_crystallised": false, "strongest_bragg_peak_of_the_cations": 0.217, "closest_pair_across_without_hydrogen": {"atoms": "S–Zn", "angstrom": 2.71}, "hydrogens_on_no_anion": 0, "oxygens_with_two_or_more_hydrogens": 0, "silicons_with_under_four_anions": 0, "quench_ps": 14.7, "structure_from_learned_potential": {"lattice_angstrom": [[10.97, 0.0, 0.0], [-5.485, 9.5, 0.0], [0.0, 0.0, 27.386]], "sites_fractional": [["W", 0.1833, 0.6943, 0.0504], ["S", 0.8498, 0.3611, 0.9927], ["S", 0.847, 0.3603, 0.1064], ["W", 0.3492, 0.0275, 0.0503], ["S", 0.0166, 0.6946, 0.9934], ["S", 0.0147, 0.692, 0.1072], ["W", 0.1826, 0.1948, 0.0501], ["S", 0.851, 0.8612, 0.9933], ["S", 0.849, 0.862, 0.1066], ["W", 0.3489, 0.5278, 0.0501], ["S", 0.0161, 0.195, 0.9929], ["S", 0.0156, 0.1948, 0.1072], ["W", 0.5149, 0.8605, 0.05], ["S", 0.182, 0.5281, 0.9934], ["S", 0.1826, 0.5278, 0.1073], ["W", 0.5151, 0.3608, 0.0496], ["S", 0.1821, 0.0271, 0.9934], ["S", 0.1826, 0.0282, 0.1074], ["W", 0.6829, 0.6949, 0.0496], ["S", 0.3485, 0.3614, 0.9928], ["S", 0.3499, 0.3618, 0.1071], ["W", 0.8503, 0.0283, 0.0499], ["S", 0.5155, 0.6946, 0.9929], ["S", 0.5169, 0.6949, 0.1067], ["W", 0.6813, 0.1947, 0.0498], ["S", 0.3488, 0.8608, 0.9932], ["S", 0.3495, 0.861, 0.1074], ["W", 0.8482, 0.527, 0.0496], ["S", 0.5147, 0.1938, 0.9928], ["S", 0.516, 0.1957, 0.1072], ["W", 0.0162, 0.8613, 0.0506], ["S", 0.6823, 0.5279, 0.9924], ["S", 0.6822, 0.528, 0.1059], ["W", 0.0159, 0.361, 0.0502], ["S", 0.6822, 0.0282, 0.9937], ["S", 0.6827, 0.0279, 0.1068], ["O", 0.1679, 0.6196, 0.6139], ["O", 0.8991, 0.9264, 0.4469], ["O", 0.0545, 0.4824, 0.3786], ["O", 0.8454, 0.0237, 0.8206], ["O", 0.0794, 0.3674, 0.2985], ["O", 0.358, 0.1544, 0.6448], ["O", 0.7435, 0.6028, 0.2874], ["O", 0.9483, 0.0567, 0.7339], ["O", 0.3646, 0.5892, 0.8253], ["O", 0.4009, 0.7287, 0.6608], ["O", 0.5698, 0.4465, 0.2155], ["Si", 0.2587, 0.0649, 0.7944], ["O", 0.3483, 0.4948, 0.2858], ["O", 0.3257, 0.8797, 0.5731], ["Si", 0.7261, 0.8502, 0.5479], ["O", 0.1201, 0.5675, 0.8084], ["Zn", 0.1948, 0.9398, 0.4228], ["O", 0.6646, 0.1891, 0.257], ["Si", 0.1756, 0.7299, 0.5739], ["Si", 0.5113, 0.5988, 0.52], ["O", 0.2058, 0.7919, 0.684], ["Si", 0.5491, 0.51, 0.6237], ["Si", 0.9664, 0.5634, 0.8026], ["Si", 0.5052, 0.6275, 0.7949], ["O", 0.6353, 0.8674, 0.5888], ["O", 0.8519, 0.3908, 0.3105], ["Si", 0.9986, 0.0586, 0.6786], ["O", 0.2156, 0.2156, 0.303], ["O", 0.0726, 0.9592, 0.3755], ["O", 0.9972, 0.909, 0.6734], ["O", 0.2118, 0.7451, 0.2146], ["O", 0.5849, 0.7123, 0.3139], ["Si", 0.716, 0.2815, 0.7654], ["Si", 0.8022, 0.4731, 0.4645], ["Si", 0.9957, 0.0991, 0.791], ["Zn", 0.175, 0.1401, 0.5066], ["Si", 0.7249, 0.0297, 0.3848], ["O", 0.8968, 0.6371, 0.4687], ["Si", 0.4068, 0.8267, 0.4074], ["O", 0.5699, 0.1335, 0.5628], ["O", 0.1504, 0.1987, 0.6728], ["Si", 0.6996, 0.2427, 0.3119], ["O", 0.6449, 0.7565, 0.8185], ["Si", 0.8938, 0.061, 0.4692], ["Si", 0.5961, 0.3721, 0.3818], ["O", 0.2615, 0.6983, 0.8904], ["O", 0.3918, 0.3429, 0.7158], ["O", 0.6178, 0.342, 0.745], ["O", 0.874, 0.4045, 0.7776], ["Zn", 0.9817, 0.7912, 0.5102], ["O", 0.2393, 0.3967, 0.3737], ["O", 0.1592, 0.5261, 0.7031], ["O", 0.535, 0.498, 0.7924], ["O", 0.971, 0.6835, 0.77], ["O", 0.3686, 0.7553, 0.29], ["Zn", 0.3363, 0.9934, 0.6828], ["O", 0.9354, 0.2691, 0.5629], ["O", 0.3288, 0.668, 0.3841], ["Si", 0.2859, 0.6467, 0.4945], ["Si", 0.9088, 0.9047, 0.3867], ["O", 0.3798, 0.2206, 0.5139], ["Zn", 0.7969, 0.329, 0.2182], ["Zn", 0.0298, 0.3608, 0.4973], ["Si", 0.5009, 0.0209, 0.808], ["O", 0.5341, 0.0485, 0.6593], ["O", 0.378, 0.2289, 0.7997], ["Si", 0.2292, 0.767, 0.2731], ["Si", 0.2253, 0.5714, 0.8526], ["Si", 0.9575, 0.1399, 0.5788], ["Si", 0.4933, 0.3437, 0.4791], ["O", 0.562, 0.9367, 0.8386], ["O", 0.9043, 0.5567, 0.8571], ["O", 0.9042, 0.0745, 0.6337], ["O", 0.4747, 0.2865, 0.4231], ["O", 0.1684, 0.9595, 0.4909], ["Si", 0.4458, 0.6656, 0.2803], ["O", 0.4689, 0.4786, 0.479], ["Si", 0.6775, 0.6432, 0.3329], ["O", 0.6481, 0.9035, 0.6969], ["O", 0.5727, 0.5676, 0.568], ["Si", 0.2211, 0.3585, 0.3145], ["O", 0.7346, 0.1789, 0.7257], ["Zn", 0.0354, 0.5998, 0.2], ["O", 0.0913, 0.6202, 0.2955], ["O", 0.5042, 0.6974, 0.2237], ["Si", 0.5353, 0.7346, 0.6876], ["Si", 0.0181, 0.4665, 0.3201], ["Si", 0.7275, 0.5749, 0.2286], ["O", 0.599, 0.6483, 0.6595], ["O", 0.9901, 0.401, 0.2012], ["O", 0.0475, 0.1993, 0.4725], ["O", 0.8674, 0.3787, 0.4872], ["O", 0.8342, 0.5242, 0.2092], ["O", 0.8359, 0.0213, 0.528], ["O", 0.6327, 0.7545, 0.5018], ["O", 0.098, 0.1391, 0.5684], ["O", 0.1044, 0.0438, 0.8113], ["O", 0.1585, 0.6509, 0.5213], ["O", 0.3697, 0.6048, 0.5326], ["O", 0.7195, 0.142, 0.3502], ["O", 0.6347, 0.4295, 0.6323], ["Si", 0.4821, 0.3532, 0.7631], ["Zn", 0.7482, 0.2521, 0.5371], ["O", 0.4808, 0.6658, 0.7406], ["O", 0.4883, 0.9739, 0.7503], ["O", 0.0736, 0.2671, 0.7964], ["O", 0.7661, 0.7224, 0.2018], ["O", 0.8456, 0.8106, 0.5594], ["Zn", 0.0694, 0.8187, 0.7237], ["Zn", 0.52, 0.9451, 0.5962], ["O", 0.1499, 0.4255, 0.8828], ["O", 0.3431, 0.9912, 0.8238], ["Si", 0.6092, 0.0257, 0.7071], ["O", 0.5774, 0.502, 0.3637], ["O", 0.8043, 0.7462, 0.3691], ["Zn", 0.1969, 0.0407, 0.313], ["O", 0.6537, 0.3994, 0.4976], ["O", 0.046, 0.7572, 0.5752], ["O", 0.5706, 0.8959, 0.3922], ["O", 0.3389, 0.921, 0.3966], ["Si", 0.3171, 0.2696, 0.6644], ["O", 0.3782, 0.403, 0.6275], ["O", 0.3904, 0.7896, 0.4666], ["O", 0.8439, 0.997, 0.3632], ["O", 0.1989, 0.507, 0.458], ["O", 0.7473, 0.4265, 0.4084], ["Si", 0.2294, 0.6603, 0.6695], ["O", 0.7157, 0.8889, 0.9011], ["O", 0.5821, 0.274, 0.3361], ["Zn", 0.5532, 0.2363, 0.6191], ["O", 0.2327, 0.0076, 0.7394], ["O", 0.7821, 0.0904, 0.4406], ["Zn", 0.1013, 0.4086, 0.7544], ["Zn", 0.3582, 0.0378, 0.5321], ["Zn", 0.9499, 0.8199, 0.6145], ["O", 0.6268, 0.1844, 0.8117], ["Si", 0.6953, 0.9071, 0.8437], ["Si", 0.2068, 0.5115, 0.3973], ["O", 0.2329, 0.9043, 0.2926], ["H", 0.0415, 0.3801, 0.2253], ["H", 0.6904, 0.7436, 0.2046], ["H", 0.4443, 0.711, 0.2012], ["H", 0.4901, 0.4445, 0.231], ["H", 0.875, 0.6248, 0.8629], ["H", 0.7179, 0.959, 0.9229], ["H", 0.2932, 0.7905, 0.877], ["H", 0.116, 0.3456, 0.8605]]}, "structure_after_r2scan": {"lattice_angstrom": [[10.97, 0.0, 0.0], [-5.485, 9.5, 0.0], [0.0, 0.0, 27.386]], "sites_fractional": [["W", 0.1915, 0.699, 0.0501], ["S", 0.8573, 0.3658, 0.992], ["S", 0.8541, 0.3643, 0.1063], ["W", 0.3573, 0.0324, 0.0501], ["S", 0.0248, 0.6998, 0.9929], ["S", 0.0231, 0.6961, 0.1075], ["W", 0.1902, 0.1992, 0.0499], ["S", 0.8601, 0.8662, 0.9927], ["S", 0.857, 0.8666, 0.1069], ["W", 0.357, 0.5322, 0.0496], ["S", 0.0243, 0.1998, 0.9923], ["S", 0.0237, 0.1994, 0.1073], ["W", 0.5231, 0.8652, 0.0496], ["S", 0.1902, 0.5326, 0.9928], ["S", 0.1911, 0.532, 0.1072], ["W", 0.5233, 0.3656, 0.0491], ["S", 0.19, 0.0318, 0.9929], ["S", 0.1912, 0.0332, 0.1076], ["W", 0.6912, 0.6997, 0.0493], ["S", 0.356, 0.3654, 0.9922], ["S", 0.3576, 0.3659, 0.1069], ["W", 0.8583, 0.0329, 0.0497], ["S", 0.5231, 0.6984, 0.9922], ["S", 0.5245, 0.699, 0.1065], ["W", 0.6892, 0.1995, 0.0492], ["S", 0.3567, 0.8659, 0.9926], ["S", 0.3581, 0.866, 0.1074], ["W", 0.8561, 0.5317, 0.0493], ["S", 0.5223, 0.1984, 0.992], ["S", 0.5241, 0.2002, 0.1071], ["W", 0.0243, 0.866, 0.0506], ["S", 0.6905, 0.5327, 0.9917], ["S", 0.6895, 0.532, 0.106], ["W", 0.0235, 0.3657, 0.0499], ["S", 0.6904, 0.033, 0.993], ["S", 0.6904, 0.0328, 0.1066], ["O", 0.1655, 0.6161, 0.6134], ["O", 0.896, 0.9261, 0.4472], ["O", 0.0509, 0.4789, 0.3811], ["O", 0.8433, 0.0206, 0.8201], ["O", 0.0804, 0.3724, 0.2998], ["O", 0.3531, 0.1507, 0.6434], ["O", 0.7428, 0.6054, 0.2879], ["O", 0.9444, 0.0528, 0.7335], ["O", 0.3631, 0.5874, 0.8247], ["O", 0.3977, 0.7255, 0.6604], ["O", 0.5665, 0.4337, 0.2197], ["Si", 0.2569, 0.0617, 0.7936], ["O", 0.3495, 0.4992, 0.2864], ["O", 0.3225, 0.8783, 0.573], ["Si", 0.7246, 0.8489, 0.5479], ["O", 0.1179, 0.562, 0.8075], ["Zn", 0.191, 0.9406, 0.4217], ["O", 0.6696, 0.1899, 0.2576], ["Si", 0.1733, 0.7274, 0.5738], ["Si", 0.511, 0.5967, 0.5203], ["O", 0.2022, 0.7883, 0.6831], ["Si", 0.5464, 0.5066, 0.6235], ["Si", 0.9646, 0.559, 0.8023], ["Si", 0.5035, 0.6252, 0.7944], ["O", 0.6322, 0.8649, 0.5885], ["O", 0.8514, 0.3929, 0.3124], ["Si", 0.9961, 0.0559, 0.6784], ["O", 0.2162, 0.2203, 0.3031], ["O", 0.0706, 0.9635, 0.3757], ["O", 0.9959, 0.9069, 0.6733], ["O", 0.2082, 0.7484, 0.2176], ["O", 0.5843, 0.7162, 0.3141], ["Si", 0.7137, 0.2781, 0.7644], ["Si", 0.8003, 0.4725, 0.4639], ["Si", 0.9933, 0.0954, 0.7906], ["Zn", 0.1731, 0.14, 0.5061], ["Si", 0.7218, 0.0315, 0.3858], ["O", 0.895, 0.6367, 0.4687], ["Si", 0.4069, 0.828, 0.4093], ["O", 0.5674, 0.1315, 0.5614], ["O", 0.1476, 0.1967, 0.6728], ["Si", 0.6995, 0.2449, 0.3123], ["O", 0.644, 0.7539, 0.8175], ["Si", 0.891, 0.0607, 0.4696], ["Si", 0.5947, 0.3743, 0.381], ["O", 0.2575, 0.6963, 0.8894], ["O", 0.3902, 0.34, 0.7146], ["O", 0.615, 0.3381, 0.744], ["O", 0.8713, 0.401, 0.7767], ["Zn", 0.9793, 0.7906, 0.5101], ["O", 0.2418, 0.4005, 0.3742], ["O", 0.1557, 0.5227, 0.7029], ["O", 0.5321, 0.4948, 0.7914], ["O", 0.9705, 0.6804, 0.77], ["O", 0.3668, 0.7584, 0.2924], ["Zn", 0.3317, 0.9895, 0.6811], ["O", 0.9316, 0.2667, 0.5623], ["O", 0.3231, 0.6704, 0.3856], ["Si", 0.2868, 0.6445, 0.4955], ["Si", 0.9065, 0.9075, 0.3868], ["O", 0.3775, 0.2188, 0.513], ["Zn", 0.8, 0.3325, 0.2187], ["Zn", 0.0277, 0.3605, 0.4971], ["Si", 0.4986, 0.0169, 0.807], ["O", 0.531, 0.0458, 0.6582], ["O", 0.3762, 0.2257, 0.7986], ["Si", 0.2265, 0.769, 0.2759], ["Si", 0.224, 0.5693, 0.8523], ["Si", 0.9555, 0.1388, 0.5787], ["Si", 0.4912, 0.3422, 0.4783], ["O", 0.5594, 0.9324, 0.8373], ["O", 0.9027, 0.5494, 0.8568], ["O", 0.9018, 0.072, 0.6334], ["O", 0.4731, 0.2866, 0.4222], ["O", 0.1649, 0.9581, 0.4908], ["Si", 0.4448, 0.6704, 0.2806], ["O", 0.4673, 0.4773, 0.4789], ["Si", 0.6759, 0.646, 0.3329], ["O", 0.6456, 0.9008, 0.6957], ["O", 0.5739, 0.5648, 0.5677], ["Si", 0.2223, 0.364, 0.3149], ["O", 0.7318, 0.1759, 0.7244], ["Zn", 0.0335, 0.607, 0.199], ["O", 0.091, 0.6247, 0.3], ["O", 0.4998, 0.7043, 0.224], ["Si", 0.5326, 0.7317, 0.6871], ["Si", 0.0172, 0.4689, 0.3221], ["Si", 0.7215, 0.5705, 0.2294], ["O", 0.5958, 0.6453, 0.6588], ["O", 0.9932, 0.4094, 0.2013], ["O", 0.0449, 0.1984, 0.4726], ["O", 0.8659, 0.3783, 0.4866], ["O", 0.8328, 0.5258, 0.2098], ["O", 0.8346, 0.0199, 0.5284], ["O", 0.6321, 0.7525, 0.5018], ["O", 0.096, 0.1381, 0.5681], ["O", 0.1022, 0.0397, 0.8102], ["O", 0.1583, 0.6491, 0.5212], ["O", 0.3696, 0.6022, 0.5339], ["O", 0.7134, 0.1444, 0.3526], ["O", 0.6299, 0.4242, 0.6327], ["Si", 0.4799, 0.3503, 0.7622], ["Zn", 0.7453, 0.2505, 0.5357], ["O", 0.4786, 0.6632, 0.7401], ["O", 0.4855, 0.9703, 0.7492], ["O", 0.072, 0.2635, 0.7956], ["O", 0.7492, 0.712, 0.2012], ["O", 0.8447, 0.8102, 0.5595], ["Zn", 0.0678, 0.8159, 0.7239], ["Zn", 0.518, 0.9441, 0.5947], ["O", 0.1491, 0.4246, 0.8829], ["O", 0.3409, 0.9877, 0.8226], ["Si", 0.6061, 0.0227, 0.7061], ["O", 0.5758, 0.5051, 0.3642], ["O", 0.8026, 0.7495, 0.3692], ["Zn", 0.196, 0.0457, 0.3122], ["O", 0.6513, 0.3965, 0.4969], ["O", 0.0427, 0.7531, 0.575], ["O", 0.5697, 0.8941, 0.3933], ["O", 0.3438, 0.9278, 0.4011], ["Si", 0.3139, 0.2668, 0.6634], ["O", 0.3751, 0.4004, 0.6265], ["O", 0.3932, 0.7879, 0.4683], ["O", 0.8428, 0.0017, 0.3641], ["O", 0.2003, 0.5047, 0.4591], ["O", 0.7454, 0.4274, 0.4079], ["Si", 0.2264, 0.6565, 0.669], ["O", 0.7127, 0.8848, 0.9004], ["O", 0.581, 0.2782, 0.3348], ["Zn", 0.55, 0.2319, 0.6186], ["O", 0.2314, 0.0057, 0.7382], ["O", 0.7783, 0.0901, 0.442], ["Zn", 0.1004, 0.4066, 0.7546], ["Zn", 0.3538, 0.0349, 0.5312], ["Zn", 0.9496, 0.8192, 0.6142], ["O", 0.6247, 0.1803, 0.8105], ["Si", 0.6932, 0.9038, 0.8433], ["Si", 0.2055, 0.5119, 0.3984], ["O", 0.2311, 0.9063, 0.2968], ["H", 0.0492, 0.3887, 0.2233], ["H", 0.6723, 0.7317, 0.2044], ["H", 0.4451, 0.7299, 0.2032], ["H", 0.4869, 0.4184, 0.2391], ["H", 0.8756, 0.6173, 0.8654], ["H", 0.7141, 0.9531, 0.9231], ["H", 0.2948, 0.7904, 0.8771], ["H", 0.1141, 0.3431, 0.8615]]}, "definitions": "The barrier for holes is the channel's valence edge less the insulator's, and that for electrons is the insulator's conduction edge less the channel's. By our own rule, the glass's valence edge passes over one filled level for every 20 anions, which in oxides usually puts it 0.2 to 0.7 eV under the highest, and with nitrogen can put it further. Its conduction edge passes over up to as many empty levels that are spread over fewer than ten atoms.", "run_times": ["r²SCAN and HSE06 on the channel in our DFT code, 2 runs (3 to 12 atoms): 22 to 28 s each on 16 vCPUs (AMD EPYC, Intel Xeon).", "melt, quench and vibrations of the glass with PET-MAD, 6 runs (119 atoms): 2,493 to 3,565 s each on 4 vCPUs (AMD EPYC).", "r²SCAN relaxation of the glass in our DFT code, 6 runs (119 atoms): 314 to 859 s each on 16 vCPUs (AMD EPYC).", "levels of the glass in our DFT code, once with HSE06 and twice with dielectric-dependent PBE0, 6 runs (119 atoms): 268 to 503 s each on 16 vCPUs (AMD EPYC, Intel Xeon).", "melt and quench of the film with PET-MAD, 16 runs (147 atoms): 1,758 to 3,210 s each on 4 vCPUs (AMD EPYC).", "relaxation of the sheet on the film with PET-MAD and D3, 16 runs (183 atoms): 460 to 771 s each on 4 vCPUs (AMD EPYC).", "r²SCAN+rVV10 relaxation of the stack in our DFT code, 16 runs (183 atoms): 66 to 204 s each on 16 vCPUs (AMD EPYC, Intel Xeon)."]}